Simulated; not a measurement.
{"material": "amorphous SiO₂/largely crystalline HfO₂ with an oxide layer of 50% Pa and 50% Ta, at 3.6×10¹⁴ cations/cm²", "family": "thinner and thicker dipole layers between amorphous silica and largely crystalline hafnia", "design": {"dopant": "Ta", "codopant": "Pa", "share": 50, "cations": 4}, "added_cations_1e14_per_cm2": {"Pa": 1.81, "Ta": 1.81}, "method": "Learned potentials made this structure. NEP89 quenched the two films, and PET-MAD relaxed them, and then, with every mass set to 25 u, melted the middle of the stack at 5000 K, held it at 3200 K for 4.5 ps, cooled it to 1400 K in 9 ps and then to 100 K, and relaxed it. r²SCAN at 500 eV (PAW, Γ point, dipole correction) then relaxed it for up to 12 steps, towards 0.12 eV/Å. Atoms tagged 0 stayed where the potentials put them, and those tagged 2 moved as one body. The undoped stacks' and crystalline oxides' values were calculated beforehand in the DFT code, with the same PAW files. A threshold shift is the vacuum step of a blank, which is the same stack with a layer of HfO₂, less this stack's. The blank's layer has as many cations as this one. What HSE06 adds to the blank is taken from a blank with eight. No cell was tested for whether bonds still join the silica to the hafnia.", "check_against_measurements": "At this dose the method failed its check. With La, Al and Y, mean shifts from the blank were 0.165 V off, where predicting no shift gives 0.166, though the three came out in the measured order. From the stack with no layer, which wasn't the check's zero, they were 0.05 V off. The measured values were interpolated or scaled from other doses, and the other elements and quantities are unchecked at this one. No measured shift was compared for Pa. Measured with Ta alone, in other stacks: about +0.1 V from a cap of unknown dose (Sato et al., VLSI Symposium 2008).", "limits": "There is no silicon channel, gate metal or fixed charge, and the layer was put at the interface by hand. The potentials have no explicit long-range electrostatics. PET-MAD's energies favour large dipoles more than r²SCAN's do, so it probably exaggerates differences between layers. The slab's free faces can set its gap. The melt's height is fixed by an assumed volume for each oxide, which the added thickness mostly repeats.", "note": "This is one small glass. Its step scatters from glass to glass by 0.6 to 1.2 V, depending on the layer, so only the mean of many is a prediction. A state's shares are as the DFT code divides it among the atoms, and another division would give other shares.", "zero_of_the_shifts": "The blank only adds HfO₂ to HfO₂, which should shift nothing, yet its vacuum step lies 0.21 ± 0.05 V from that of the stack with no layer, for an unknown cause. So the zero of these shifts is unsure by about that much, and those from the blank were mostly more negative than the measured ones.", "threshold_shift_of_all_cells_V": {"mean": -0.216, "standard_error": 0.064, "cells": 125, "mean_from_the_stack_with_no_layer": -0.003}, "r2SCAN": {"vacuum_step_hafnia_less_silica_eV": -1.701, "slab_gap_eV": 3.418, "highest_filled_state_shares": {"Si": 0.0, "O": 0.9, "Hf": 0.03, "Ta": 0.01, "Pa": 0.06}, "lowest_empty_state_shares": {"Si": 0.0, "O": 0.09, "Hf": 0.01, "Ta": 0.0, "Pa": 0.89}, "threshold_shift_V": -0.162, "largest_force_left_eV_per_angstrom": 0.085, "dopants": {"Pa": {"effective_coordination_number": 5.47, "oxygen_bond_angstrom": 2.187, "share_of_its_oxygens_on_Si": 0.33, "share_of_its_oxygens_on_Hf": 0.58}, "Ta": {"effective_coordination_number": 5.33, "oxygen_bond_angstrom": 1.966, "share_of_its_oxygens_on_Si": 0.09, "share_of_its_oxygens_on_Hf": 0.73}}, "Si_O_Si_bridges": 45, "oxygens_on_one_Si": 6, "O_O_bonds": 0}, "structure_from_the_learned_potentials": {"cell_angstrom": [10.5, 10.5, 28.0], "elements": "Si O Si O O O O O O Si O O O O Si Si O Si O Si O O O O Si O Si Si O O Si O O Si Si Si O O O Si O Si O O O Si Si Si Si O O O O O O O O O O O Si Si O O Si O O Si O O O O Hf O O O O O O O O O O O Hf Hf Hf O Hf O O O O O Hf Hf O O Hf O Hf O O O Hf O O O O Hf Hf O O Hf O O O O Hf Hf O O Hf Hf O O Hf O O Hf O O O Hf Hf O O O Hf O Hf O Hf O O O O Ta O O O Pa Ta O O Pa O O", "tags": "11101010110010101110000110000110000010011010110111100110111000100001110011112122211211121222111221212222121122212221211121121112211112211221222211111111111111", "positions_angstrom": [[4.761, 9.668, 11.516], [10.385, 1.003, 10.334], [2.132, 8.557, 11.386], [9.895, 1.526, 6.215], [7.259, 1.777, 11.928], [2.95, 8.216, 5.493], [1.412, 7.13, 11.665], [3.954, 6.67, 8.918], [9.32, 3.283, 12.639], [10.47, 0.336, 11.832], [7.539, 0.433, 5.447], [5.524, 9.154, 5.418], [1.074, 9.668, 11.772], [8.316, 4.594, 7.859], [7.51, 0.205, 11.599], [4.426, 3.384, 8.741], [7.292, 4.646, 12.226], [7.256, 4.525, 9.076], [2.069, 2.294, 10.48], [0.412, 2.685, 6.758], [1.203, 8.597, 7.404], [1.874, 0.763, 8.383], [1.94, 2.366, 6.342], [7.173, 5.912, 9.955], [7.788, 6.038, 11.486], [10.326, 4.081, 6.193], [7.068, 9.426, 5.888], [8.041, 10.284, 8.488], [0.317, 2.795, 8.387], [5.133, 8.791, 10.196], [9.576, 3.95, 14.131], [9.375, 7.399, 7.439], [2.1, 6.208, 6.987], [9.219, 7.242, 5.821], [4.06, 9.236, 6.148], [2.875, 1.327, 7.193], [8.967, 10.294, 12.176], [3.12, 4.274, 8.413], [8.546, 5.795, 5.496], [7.954, 3.242, 11.729], [2.619, 3.572, 16.925], [1.636, 7.568, 6.215], [7.21, 7.157, 12.486], [5.764, 4.244, 8.388], [7.913, 3.412, 10.095], [3.484, 2.114, 11.267], [8.265, 1.59, 6.324], [4.032, 8.274, 9.136], [0.336, 6.646, 10.51], [4.504, 3.009, 10.338], [7.548, 10.3, 10.019], [0.289, 7.352, 5.288], [3.415, 0.221, 6.149], [9.462, 6.059, 11.168], [2.625, 8.704, 9.848], [9.588, 9.929, 8.152], [4.548, 7.068, 14.392], [4.058, 0.572, 11.172], [6.199, 9.912, 12.273], [7.849, 1.303, 7.902], [10.303, 8.498, 8.202], [2.657, 5.803, 8.462], [1.322, 5.844, 9.465], [7.112, 9.356, 7.52], [8.732, 4.411, 6.315], [4.313, 8.902, 7.699], [8.168, 8.371, 5.287], [1.012, 1.723, 9.406], [3.558, 8.721, 12.28], [10.385, 8.012, 9.732], [4.19, 2.051, 7.838], [7.878, 3.098, 5.822], [3.029, 8.529, 14.682], [5.853, 5.984, 16.995], [0.806, 5.899, 19.059], [9.55, 0.789, 17.434], [0.86, 4.28, 22.712], [4.37, 0.723, 19.04], [4.361, 4.28, 22.712], [0.861, 9.529, 22.713], [9.613, 1.871, 20.703], [8.519, 8.482, 14.511], [4.318, 3.308, 18.915], [7.861, 9.528, 22.712], [7.908, 10.002, 17.589], [4.294, 4.73, 17.465], [6.216, 7.302, 18.504], [4.362, 9.529, 22.712], [2.678, 7.46, 18.543], [6.112, 9.846, 20.893], [6.11, 1.873, 20.703], [9.612, 9.846, 20.892], [6.592, 8.561, 16.859], [4.773, 9.394, 15.272], [0.95, 4.7, 17.398], [2.611, 8.378, 22.283], [4.358, 7.088, 22.65], [0.888, 8.456, 18.734], [9.612, 3.129, 22.285], [7.67, 3.309, 18.636], [4.362, 5.714, 21.182], [7.864, 4.279, 22.713], [7.864, 7.087, 22.653], [4.363, 1.839, 22.66], [9.633, 7.308, 18.572], [2.611, 4.598, 20.894], [4.365, 6.022, 19.081], [9.621, 8.823, 16.979], [9.612, 4.593, 20.89], [6.112, 3.128, 22.286], [9.612, 8.378, 22.284], [7.755, 0.81, 19.143], [0.862, 7.087, 22.657], [4.363, 0.467, 21.187], [2.606, 7.124, 20.699], [5.858, 3.467, 16.881], [0.862, 1.838, 22.658], [8.273, 3.735, 15.074], [7.612, 4.573, 16.786], [2.704, 2.077, 18.5], [2.613, 1.876, 20.704], [2.657, 6.084, 17.108], [9.464, 2.387, 18.643], [2.612, 3.13, 22.287], [0.91, 3.138, 18.779], [7.952, 8.557, 18.98], [4.49, 10.082, 17.132], [6.113, 4.596, 20.895], [6.112, 7.122, 20.701], [6.033, 2.128, 18.559], [7.937, 6.02, 18.762], [0.484, 3.405, 14.805], [6.243, 0.667, 17.117], [7.863, 0.464, 21.185], [0.861, 5.716, 21.183], [9.58, 3.949, 17.303], [2.729, 10.389, 14.044], [7.862, 1.837, 22.655], [0.863, 0.466, 21.186], [7.917, 6.328, 15.634], [7.864, 5.713, 21.183], [9.615, 7.121, 20.701], [6.112, 8.379, 22.283], [2.613, 9.85, 20.895], [2.484, 8.952, 16.785], [1.19, 0.552, 18.852], [0.797, 0.38, 15.703], [9.81, 7.16, 15.051], [1.031, 7.861, 14.672], [0.521, 1.312, 12.966], [10.288, 6.39, 16.778], [1.945, 1.72, 14.453], [0.707, 9.989, 17.32], [3.174, 1.064, 16.788], [9.866, 5.602, 13.997], [6.505, 7.687, 14.589], [3.252, 2.495, 12.815], [4.442, 8.504, 18.482]]}, "structure_after_r2SCAN": {"cell_angstrom": [10.5, 10.5, 28.0], "elements": "Si O Si O O O O O O Si O O O O Si Si O Si O Si O O O O Si O Si Si O O Si O O Si Si Si O O O Si O Si O O O Si Si Si Si O O O O O O O O O O O Si Si O O Si O O Si O O O O Hf O O O O O O O O O O O Hf Hf Hf O Hf O O O O O Hf Hf O O Hf O Hf O O O Hf O O O O Hf Hf O O Hf O O O O Hf Hf O O Hf Hf O O Hf O O Hf O O O Hf Hf O O O Hf O Hf O Hf O O O O Ta O O O Pa Ta O O Pa O O", "tags": "11101010110010101110000110000110000010011010110111100110111000100001110011112122211211121222111221212222121122212221211121121112211112211221222211111111111111", "positions_angstrom": [[4.87, 9.66, 11.44], [10.464, 1.039, 10.383], [2.183, 8.545, 11.317], [9.895, 1.526, 6.215], [7.432, 1.791, 11.96], [2.95, 8.216, 5.493], [1.47, 7.12, 11.595], [3.954, 6.67, 8.918], [9.638, 3.285, 12.388], [10.602, 0.372, 11.876], [7.539, 0.433, 5.447], [5.524, 9.154, 5.418], [1.163, 9.661, 11.76], [8.316, 4.594, 7.859], [7.633, 0.216, 11.611], [4.426, 3.384, 8.741], [7.486, 4.597, 12.22], [7.255, 4.489, 9.056], [2.164, 2.309, 10.438], [0.412, 2.685, 6.758], [1.203, 8.597, 7.404], [1.874, 0.763, 8.383], [1.94, 2.366, 6.342], [7.168, 5.865, 9.938], [7.873, 5.983, 11.41], [10.326, 4.081, 6.193], [7.068, 9.426, 5.888], [8.041, 10.284, 8.488], [0.317, 2.795, 8.387], [5.224, 8.768, 10.133], [9.988, 3.953, 13.872], [9.375, 7.399, 7.439], [2.1, 6.208, 6.987], [9.219, 7.242, 5.821], [4.06, 9.236, 6.148], [2.875, 1.327, 7.193], [9.093, 10.332, 12.216], [3.12, 4.274, 8.413], [8.546, 5.795, 5.496], [8.155, 3.221, 11.663], [3.123, 3.268, 16.37], [1.636, 7.568, 6.215], [7.292, 7.11, 12.393], [5.764, 4.244, 8.388], [7.952, 3.378, 10.047], [3.594, 2.082, 11.178], [8.265, 1.59, 6.324], [4.071, 8.264, 9.12], [0.375, 6.644, 10.462], [4.61, 2.999, 10.31], [7.634, 10.306, 10.038], [0.289, 7.352, 5.288], [3.415, 0.221, 6.149], [9.51, 6.024, 11.068], [2.665, 8.735, 9.793], [9.588, 9.929, 8.152], [4.736, 6.893, 14.16], [4.123, 0.532, 11.06], [6.286, 9.936, 12.213], [7.849, 1.303, 7.902], [10.303, 8.498, 8.202], [2.657, 5.803, 8.462], [1.322, 5.819, 9.43], [7.112, 9.356, 7.52], [8.732, 4.411, 6.315], [4.313, 8.902, 7.699], [8.168, 8.371, 5.287], [1.049, 1.745, 9.405], [3.662, 8.638, 12.148], [10.419, 8.028, 9.731], [4.19, 2.051, 7.838], [7.878, 3.098, 5.822], [3.37, 8.413, 14.372], [6.227, 5.857, 16.502], [1.308, 5.636, 18.615], [10.031, 0.554, 17.065], [1.348, 4.007, 22.287], [4.868, 0.463, 18.638], [4.85, 4.008, 22.287], [1.349, 9.256, 22.288], [10.101, 1.598, 20.278], [8.725, 8.374, 14.323], [4.759, 3.057, 18.464], [8.349, 9.255, 22.287], [8.374, 9.776, 17.181], [4.742, 4.486, 17.004], [6.642, 7.062, 18.147], [4.851, 9.256, 22.287], [3.084, 7.149, 18.146], [6.6, 9.573, 20.468], [6.598, 1.6, 20.278], [10.101, 9.573, 20.467], [6.868, 8.427, 16.607], [5.225, 9.17, 14.916], [1.404, 4.422, 16.784], [3.099, 8.105, 21.858], [4.846, 6.816, 22.225], [1.316, 8.199, 18.371], [10.1, 2.856, 21.86], [8.126, 3.056, 18.307], [4.85, 5.441, 20.757], [8.352, 4.006, 22.288], [8.352, 6.814, 22.228], [4.851, 1.566, 22.234], [10.114, 7.006, 18.154], [3.099, 4.325, 20.469], [4.852, 5.726, 18.649], [10.088, 8.577, 16.584], [10.1, 4.32, 20.465], [6.6, 2.856, 21.861], [10.1, 8.105, 21.858], [8.228, 0.546, 18.724], [1.35, 6.814, 22.231], [4.851, 0.194, 20.762], [3.094, 6.852, 20.274], [6.35, 3.288, 16.515], [1.35, 1.565, 22.233], [8.693, 3.664, 14.793], [8.077, 4.424, 16.522], [3.178, 1.829, 18.098], [3.102, 1.603, 20.279], [3.112, 5.804, 16.675], [9.939, 2.167, 18.256], [3.1, 2.858, 21.862], [1.406, 2.874, 18.223], [8.431, 8.284, 18.53], [4.99, 9.793, 16.833], [6.601, 4.323, 20.469], [6.601, 6.849, 20.276], [6.504, 1.901, 18.146], [8.351, 5.745, 18.397], [0.888, 3.529, 14.692], [6.71, 0.463, 16.705], [8.351, 0.191, 20.76], [1.349, 5.443, 20.758], [9.992, 3.807, 17.035], [3.265, 10.4, 13.832], [8.35, 1.564, 22.23], [1.351, 0.193, 20.761], [8.421, 6.262, 15.536], [8.352, 5.44, 20.758], [10.103, 6.848, 20.276], [6.6, 8.106, 21.857], [3.101, 9.577, 20.47], [2.952, 8.704, 16.491], [1.661, 0.298, 18.503], [1.282, 0.114, 15.388], [10.144, 7.141, 14.775], [1.361, 7.872, 14.365], [0.779, 1.301, 12.998], [10.837, 6.199, 16.364], [2.39, 1.623, 14.358], [1.175, 9.729, 16.996], [3.633, 0.778, 16.439], [10.196, 5.595, 13.678], [6.724, 7.463, 14.494], [3.486, 2.499, 12.726], [4.855, 8.221, 18.179]]}, "run_times": ["melt and quench of 2 cells with the learned potential PET-MAD, 64 runs (158 atoms): 1,996 to 6,061 s each on 4 vCPUs (AMD EPYC, Intel Xeon).", "r²SCAN relaxation, 128 runs (158 atoms): 222 to 3,724 s each on 16 vCPUs (AMD EPYC, Intel Xeon).", "HSE06 single point, 4 runs (158 atoms): 370 to 707 s each on 16 vCPUs (AMD EPYC, Intel Xeon)."]}